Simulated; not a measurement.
{"material": "amorphous SiO₂/largely crystalline HfO₂ with an oxide layer of 75% Po and 25% La", "family": "dipole layers between amorphous silica and largely crystalline hafnia", "design": {"dopant": "La", "codopant": "Po", "share": 75}, "added_cations_1e14_per_cm2": {"La": 1.81, "Po": 5.44}, "method": "Learned potentials made this structure. NEP89 quenched the two films, and PET-MAD relaxed them, and then, with every mass set to 25 u, melted the middle of the stack at 5000 K, held it at 3200 K for 4.5 ps, cooled it to 1400 K in 9 ps and then to 100 K, and relaxed it. r²SCAN at 500 eV (PAW, Γ point, dipole correction) then relaxed it for up to 12 steps, towards 0.12 eV/Å. Atoms tagged 0 stayed where the potentials put them, and those tagged 2 moved as one body. The undoped stacks' and crystalline oxides' values were calculated beforehand in the DFT code, with the same PAW files. A threshold shift is the vacuum step of a blank, which is the same stack with a layer of HfO₂, less this stack's.", "check_against_measurements": "This method missed its check: for six elements, differences between mean shifts were 0.32 V off, where 0.25 was allowed and predicting no change gives 0.44. That supports a large change's direction, and not its size. The other quantities are unchecked. No measured shift was compared for Po.", "limits": "There is no silicon channel, gate metal or fixed charge, and the layer was put at the interface by hand. The potentials have no explicit long-range electrostatics. PET-MAD's energies favour large dipoles more than r²SCAN's do, so it probably exaggerates differences between layers. The slab's free faces can set its gap. The melt's height is fixed by an assumed volume for each oxide, which the added thickness mostly repeats.", "note": "This is one small glass. Its step scatters from glass to glass by 0.6 to 1.2 V, depending on the layer, so only the mean of many is a prediction. A state's shares are as the DFT code divides it among the atoms, and another division would give other shares.", "zero_of_the_shifts": "The blank only adds HfO₂ to HfO₂, which should shift nothing, yet its vacuum step lies 0.26 ± 0.05 V from that of the stack with no layer, for an unknown cause. So the zero of these shifts is unsure by about that much, and those from the blank were mostly more negative than the measured ones.", "threshold_shift_of_all_cells_V": {"mean": -0.697, "standard_error": 0.066, "cells": 127, "mean_from_the_stack_with_no_layer": -0.438}, "r2SCAN": {"vacuum_step_hafnia_less_silica_eV": -0.728, "slab_gap_eV": 2.994, "highest_filled_state_shares": {"O": 0.95, "Si": 0.0, "Hf": 0.05, "Po": 0.0, "La": 0.0}, "lowest_empty_state_shares": {"O": 0.46, "Si": 0.03, "Hf": 0.04, "Po": 0.46, "La": 0.01}, "threshold_shift_V": -0.687, "largest_force_left_eV_per_angstrom": 0.088, "dopants": {"La": {"effective_coordination_number": 4.82, "oxygen_bond_angstrom": 2.423, "share_of_its_oxygens_on_Si": 0.0, "share_of_its_oxygens_on_Hf": 0.78}, "Po": {"effective_coordination_number": 3.87, "oxygen_bond_angstrom": 2.099, "share_of_its_oxygens_on_Si": 0.39, "share_of_its_oxygens_on_Hf": 0.52}}, "Si_O_Si_bridges": 43, "oxygens_on_one_Si": 10, "O_O_bonds": 0}, "structure_from_the_learned_potentials": {"cell_angstrom": [10.5, 10.5, 29.0], "elements": "O O O O O Si Si O Si Si Si O Si Si O O O Si O Si Si O O Si Si Si O O O O O Si O O O O O O O O Si O O O Si O O O O O O O O Si O O O Si Si O Si Si Si O Si O Si O O O O O Hf O O O Hf O Hf O O O O O O O Hf O O O Hf Hf O O O O Hf O O O O O O Hf Hf O Hf O Hf O O Hf O O Hf Hf O O Hf O Hf O Hf O Hf O Hf O O Hf O Hf O O Hf O O O O O O O Hf Hf O Po O Po Po O O O O Po O Po O O O La La O O O O O Po", "tags": "10101100000011110010110100110001001100111010000101011100101101001011011021122222121211221221222121211111111222211122211221121112221212122121121111111111111111111111111", "positions_angstrom": [[10.034, 7.54, 10.931], [6.463, 9.793, 5.113], [8.227, 5.884, 12.104], [7.145, 3.904, 5.494], [0.823, 3.864, 18.36], [9.268, 0.735, 8.831], [5.062, 9.721, 5.951], [4.737, 3.018, 6.037], [2.286, 0.317, 6.031], [1.471, 7.931, 7.3], [6.609, 5.971, 8.386], [3.157, 4.156, 7.767], [1.566, 5.3, 13.234], [9.698, 6.604, 12.233], [1.137, 8.12, 8.887], [2.434, 3.894, 13.198], [5.326, 6.929, 8.012], [5.747, 4.28, 6.229], [4.789, 6.231, 11.692], [3.699, 2.698, 7.227], [0.27, 8.747, 10.106], [4.706, 2.646, 11.043], [3.79, 0.089, 5.395], [5.66, 3.098, 12.244], [8.681, 3.822, 6.062], [6.807, 9.943, 8.381], [9.705, 9.852, 9.551], [4.727, 9.419, 16.209], [4.597, 8.189, 5.842], [6.177, 4.528, 7.78], [0.676, 4.201, 8.406], [3.764, 1.939, 9.928], [8.748, 3.639, 7.682], [8.982, 10.395, 5.174], [0.16, 5.28, 12.386], [6.825, 5.777, 9.947], [1.889, 9.407, 6.743], [8.011, 6.479, 7.666], [9.802, 2.085, 9.592], [7.643, 0.827, 8.711], [2.208, 4.31, 9.086], [4.516, 2.015, 8.446], [7.069, 3.595, 11.555], [9.978, 0.842, 7.39], [9.97, 1.032, 5.774], [5.452, 10.163, 7.49], [8.366, 7.775, 5.351], [2.433, 2.901, 9.891], [2.732, 6.909, 7.048], [3.349, 8.19, 10.731], [0.962, 0.732, 5.167], [1.224, 9.588, 11.102], [3.322, 0.422, 10.293], [3.323, 6.608, 11.191], [9.45, 2.54, 5.415], [2.49, 1.681, 6.904], [5.42, 10.21, 11.739], [7.912, 9.303, 5.692], [6.908, 9.668, 11.405], [6.76, 9.215, 9.827], [9.066, 6.73, 6.406], [7.779, 4.917, 10.897], [4.341, 6.862, 6.702], [4.889, 5.607, 5.797], [2.848, 9.659, 11.233], [9.337, 5.275, 5.724], [9.758, 3.594, 8.934], [8.021, 0.377, 11.747], [0.046, 7.358, 6.736], [2.651, 5.597, 10.005], [9.118, 4.476, 10.124], [7.828, 9.237, 7.326], [9.437, 9.414, 22.347], [1.736, 6.026, 17.187], [9.546, 5.902, 16.539], [0.05, 0.664, 22.067], [6.768, 7.664, 23.438], [5.617, 2.414, 23.877], [4.178, 2.412, 22.357], [2.809, 9.406, 23.819], [9.259, 5.802, 20.23], [0.365, 5.915, 23.883], [9.161, 2.534, 20.142], [5.618, 5.918, 23.877], [6.927, 8.964, 19.366], [6.425, 2.587, 19.784], [6.769, 4.165, 23.443], [2.808, 5.909, 23.831], [4.305, 9.211, 20.246], [0.05, 4.163, 22.07], [9.434, 2.415, 22.35], [3.745, 7.732, 16.494], [2.772, 0.663, 21.872], [5.297, 4.162, 22.061], [2.808, 2.405, 23.836], [8.442, 1.146, 18.029], [9.436, 5.915, 22.346], [3.879, 4.13, 18.19], [0.365, 2.412, 23.887], [10.294, 0.744, 13.75], [5.815, 1.857, 13.264], [8.446, 7.915, 17.608], [9.753, 2.761, 16.515], [4.949, 2.268, 18.377], [7.67, 2.143, 16.258], [4.165, 6.661, 14.836], [0.513, 4.463, 16.401], [5.299, 7.661, 22.052], [4.18, 5.91, 22.356], [2.775, 7.65, 21.871], [8.056, 2.418, 23.815], [8.753, 7.767, 19.626], [1.99, 8.734, 16.563], [9.727, 7.449, 13.607], [1.517, 7.66, 23.456], [1.515, 4.159, 23.463], [8.025, 4.164, 21.858], [7.801, 4.121, 17.77], [7.491, 6.072, 17.0], [8.025, 0.668, 21.858], [6.766, 0.665, 23.44], [6.997, 6.181, 19.249], [5.258, 7.553, 19.568], [8.056, 9.415, 23.808], [10.226, 2.172, 18.414], [0.23, 7.973, 18.881], [6.591, 9.331, 17.08], [2.772, 4.152, 21.879], [0.366, 9.412, 23.884], [4.182, 9.411, 22.349], [3.41, 1.255, 18.913], [1.517, 0.66, 23.458], [5.202, 4.249, 13.311], [0.053, 7.665, 22.062], [7.778, 4.311, 19.769], [5.617, 9.414, 23.87], [8.057, 5.918, 23.81], [5.711, 7.42, 17.45], [8.027, 7.662, 21.855], [5.702, 2.514, 16.506], [3.438, 7.374, 18.515], [5.295, 0.664, 22.055], [0.164, 7.646, 16.974], [7.53, 0.553, 19.713], [6.584, 5.328, 15.442], [3.55, 3.43, 14.928], [7.374, 0.195, 15.75], [5.829, 6.285, 13.697], [8.589, 9.088, 14.213], [1.214, 5.492, 14.784], [6.016, 0.446, 18.278], [7.263, 8.469, 12.417], [8.152, 2.553, 14.321], [9.108, 1.916, 12.681], [10.069, 9.153, 15.745], [4.879, 0.072, 13.722], [1.782, 2.913, 15.822], [3.427, 1.415, 14.547], [7.256, 8.003, 15.319], [1.242, 0.43, 15.631], [2.258, 9.855, 19.404], [2.334, 6.52, 12.493], [4.395, 5.889, 20.299], [0.841, 0.648, 17.981], [3.086, 9.95, 12.844], [9.166, 9.669, 20.252], [2.563, 5.362, 19.076]]}, "structure_after_r2SCAN": {"cell_angstrom": [10.5, 10.5, 29.0], "elements": "O O O O O Si Si O Si Si Si O Si Si O O O Si O Si Si O O Si Si Si O O O O O Si O O O O O O O O Si O O O Si O O O O O O O O Si O O O Si Si O Si Si Si O Si O Si O O O O O Hf O O O Hf O Hf O O O O O O O Hf O O O Hf Hf O O O O Hf O O O O O O Hf Hf O Hf O Hf O O Hf O O Hf Hf O O Hf O Hf O Hf O Hf O Hf O O Hf O Hf O O Hf O O O O O O O Hf Hf O Po O Po Po O O O O Po O Po O O O La La O O O O O Po", "tags": "10101100000011110010110100110001001100111010000101011100101101001011011021122222121211221221222121211111111222211122211221121112221212122121121111111111111111111111111", "positions_angstrom": [[9.949, 7.535, 10.85], [6.463, 9.793, 5.113], [8.212, 5.857, 12.089], [7.145, 3.904, 5.494], [0.79, 3.86, 18.143], [9.262, 0.737, 8.821], [5.062, 9.721, 5.951], [4.737, 3.018, 6.037], [2.286, 0.317, 6.031], [1.471, 7.931, 7.3], [6.609, 5.971, 8.386], [3.157, 4.156, 7.767], [1.582, 5.35, 13.079], [9.684, 6.598, 12.165], [1.131, 8.126, 8.879], [2.478, 3.979, 13.024], [5.326, 6.929, 8.012], [5.747, 4.28, 6.229], [4.757, 6.275, 11.574], [3.699, 2.698, 7.227], [0.245, 8.739, 10.085], [4.715, 2.601, 11.008], [3.79, 0.089, 5.395], [5.711, 3.065, 12.164], [8.681, 3.822, 6.062], [6.807, 9.943, 8.381], [9.703, 9.863, 9.536], [4.658, 9.38, 15.951], [4.597, 8.189, 5.842], [6.177, 4.528, 7.78], [0.676, 4.201, 8.406], [3.737, 1.941, 9.915], [8.748, 3.639, 7.682], [8.982, 10.395, 5.174], [0.167, 5.289, 12.249], [6.838, 5.788, 9.941], [1.889, 9.407, 6.743], [8.011, 6.479, 7.666], [9.794, 2.089, 9.586], [7.635, 0.828, 8.718], [2.203, 4.326, 9.068], [4.516, 2.015, 8.446], [7.11, 3.55, 11.441], [9.978, 0.842, 7.39], [9.97, 1.032, 5.774], [5.452, 10.163, 7.49], [8.366, 7.775, 5.351], [2.43, 2.934, 9.893], [2.732, 6.909, 7.048], [3.351, 8.249, 10.618], [0.962, 0.732, 5.167], [1.184, 9.535, 11.128], [3.225, 0.453, 10.285], [3.303, 6.672, 11.078], [9.45, 2.54, 5.415], [2.49, 1.681, 6.904], [5.388, 10.268, 11.648], [7.912, 9.303, 5.692], [6.849, 9.656, 11.349], [6.744, 9.17, 9.786], [9.066, 6.73, 6.406], [7.796, 4.904, 10.857], [4.341, 6.862, 6.702], [4.889, 5.607, 5.797], [2.812, 9.666, 11.218], [9.337, 5.275, 5.724], [9.765, 3.596, 8.92], [8.021, 0.305, 11.703], [0.046, 7.358, 6.736], [2.622, 5.648, 9.922], [9.147, 4.5, 10.098], [7.828, 9.237, 7.326], [9.394, 9.404, 22.045], [1.726, 6.028, 16.971], [9.513, 5.886, 16.32], [0.007, 0.654, 21.765], [6.726, 7.653, 23.136], [5.574, 2.404, 23.575], [4.135, 2.402, 22.055], [2.766, 9.395, 23.518], [9.233, 5.782, 19.923], [0.322, 5.904, 23.581], [9.122, 2.508, 19.848], [5.575, 5.907, 23.575], [6.882, 8.968, 19.071], [6.393, 2.582, 19.527], [6.727, 4.154, 23.141], [2.765, 5.898, 23.529], [4.281, 9.229, 19.952], [0.008, 4.152, 21.768], [9.392, 2.404, 22.048], [3.665, 7.679, 16.282], [2.729, 0.652, 21.57], [5.255, 4.152, 21.759], [2.766, 2.394, 23.534], [8.425, 1.127, 17.739], [9.393, 5.904, 22.044], [3.826, 4.148, 17.888], [0.323, 2.401, 23.585], [10.285, 0.698, 13.537], [5.945, 1.84, 13.175], [8.393, 7.906, 17.344], [9.732, 2.774, 16.277], [4.931, 2.295, 18.125], [7.626, 2.166, 16.032], [4.138, 6.55, 14.674], [0.491, 4.46, 16.198], [5.256, 7.65, 21.75], [4.138, 5.9, 22.054], [2.732, 7.64, 21.569], [8.014, 2.408, 23.513], [8.72, 7.757, 19.352], [1.932, 8.702, 16.245], [9.721, 7.467, 13.516], [1.475, 7.649, 23.154], [1.473, 4.149, 23.161], [7.982, 4.154, 21.556], [7.736, 4.069, 17.487], [7.465, 6.059, 16.768], [7.982, 0.658, 21.556], [6.723, 0.654, 23.138], [6.965, 6.161, 18.97], [5.204, 7.554, 19.309], [8.014, 9.404, 23.506], [10.208, 2.149, 18.139], [0.189, 7.942, 18.598], [6.536, 9.31, 16.84], [2.73, 4.142, 21.577], [0.324, 9.402, 23.582], [4.139, 9.4, 22.047], [3.41, 1.316, 18.736], [1.475, 0.65, 23.156], [5.22, 4.256, 13.145], [0.01, 7.654, 21.76], [7.757, 4.299, 19.496], [5.575, 9.404, 23.568], [8.014, 5.908, 23.508], [5.646, 7.399, 17.198], [7.984, 7.652, 21.553], [5.636, 2.523, 16.216], [3.368, 7.407, 18.292], [5.253, 0.654, 21.753], [0.127, 7.648, 16.704], [7.503, 0.554, 19.439], [6.608, 5.304, 15.196], [3.552, 3.509, 14.764], [7.283, 0.194, 15.459], [5.81, 6.294, 13.534], [8.559, 9.12, 14.075], [1.21, 5.535, 14.619], [5.989, 0.473, 17.983], [7.145, 8.46, 12.378], [8.233, 2.579, 14.121], [9.125, 1.887, 12.5], [9.99, 9.242, 15.595], [4.897, 0.122, 13.645], [1.793, 2.941, 15.604], [3.463, 1.524, 14.277], [7.198, 8.004, 15.114], [1.277, 0.398, 15.351], [2.218, 9.917, 19.21], [2.294, 6.62, 12.364], [4.347, 5.865, 19.995], [0.872, 0.664, 17.689], [3.095, 9.904, 12.824], [9.133, 9.67, 19.942], [2.536, 5.352, 18.842]]}, "run_times": ["melt and quench of 2 cells with the learned potential PET-MAD, 64 runs (167 atoms): 2,121 to 5,614 s each on 4 vCPUs (AMD EPYC, Intel Xeon).", "r²SCAN relaxation, 128 runs (167 atoms): 525 to 2,650 s each on 16 vCPUs (AMD EPYC, Intel Xeon).", "HSE06 single point, 4 runs (167 atoms): 605 to 1,013 s each on 16 vCPUs (AMD EPYC)."]}